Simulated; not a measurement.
{"formula": "Na3Y3IrO8", "space_group": "R-3m", "property": "refractive index and optical absorption", "method": {"name": "r²SCAN by independent particles, moved to HSE06's gap, without excitons, local fields, phonons or spin–orbit coupling", "program": "dft", "known_error": "We have no test on magnets, and in our tests on 54 other crystals with direct gaps over 1.2 eV, it missed the refractive index measured below the gap by 3% on average."}, "notes": ["Spin–orbit coupling, which is left out, may change the gap and this spectrum.", "The onsets share the error of HSE06's gap. In our one test on a magnet of a 4d or 5d metal HSE06's gap was about 2 eV wider than the measured one, and in 44 magnetic insulators of 3d metals it missed by 0.7 eV on average.", "The remaining notes are on the crystal's structure and ground state.", "The ground state's two gaps alone don't show whether spin–orbit coupling has inverted the bands.", "With spin–orbit coupling a gap in r²SCAN is usually too narrow, unless the bands are inverted, so it needn't be nearer the real one than the gap without.", "The magnetic orders were compared without spin–orbit coupling, which is strong on Ir, and can change which is lowest.", "r²SCAN can choose the wrong magnetic order, or give one to a crystal that really has none."], "caution": "Some of these results are doubtful; see the notes after them.", "values": {"refractive_index_at_long_wavelengths": 1.92, "electronic_permittivity": 3.67, "refractive_index_at_589_nm": 1.97, "refractive_index_at_589_nm_by_polarisation": {"across c": 2.04, "along c": 1.82}, "birefringence_at_long_wavelengths": 0.207, "birefringence_at_589_nm": 0.295, "abbe_number": null, "onset_of_direct_absorption_at_1_per_μm_eV": 1.83, "onset_above_band_gap_eV": 0.14, "onset_of_direct_absorption_at_10_per_μm_eV": 2.72, "direct_absorption_at_589_nm_per_μm": 0.73, "efficiency_of_an_ideal_solar_cell_0.5_μm_thick_by_direct_absorption_percent": 9.9}, "structure": {"cell": {"a": 6.651, "c": 16.371}, "sites": [["Na", "9d", 0.5, 0, 0.5], ["Y", "9e", 0.5, 0, 0], ["Ir", "3a", 0, 0, 0], ["O", "6c", 0, 0, 0.263], ["O", "18h", 0.1522, 0.8478, 0.0675]], "relaxed_in": "r²SCAN", "starting_structure": "a calculated one from the Alexandria database"}, "ground_state": {"method": "r²SCAN", "program": "dft", "energy_above_hull_meV_per_atom": 89, "magnetic_order": "antiferromagnetic"}, "notes_on_the_results": {"notes": ["Every transition is moved up by 1.35 eV, which makes the least direct gap 1.73 eV, as in HSE06. The band gap in HSE06 is 1.69 eV, and without phonons nothing is absorbed between the two.", "The transition across r²SCAN's least direct gap is forbidden or nearly so: its Kane energy 2|p|²/m is under 0.01 eV. No transition at that point up to 3.0 eV higher has a mean Kane energy of 1 eV.", "Some polarisation reaches 1 per μm at 1.78 eV, but from 2.86 to 3.78 eV none does, and only at 4.22 eV do they all. By axis, it is first reached at 1.82 eV across c and 3.79 eV along c. In between, the strongest absorption falls back to 0.00 per μm, at 2.97 eV.", "Up to 9 eV, the mean ε₂, smoothed by 0.1 eV, has peaks of 1.2 at 2.8 eV, 1.3 at 4.4 eV and 4.1 at 8.4 eV.", "Light of 589 nm lies above the direct gap, so the index there is the real part of a complex one, which we haven't tested and which can change fast with the wavelength. The mean index rises by 0.1106 from 656 to 486 nm, for an Abbe number of 8.8, which doesn't count, since the crystal absorbs at or near those wavelengths.", "Sunlight (AM1.5G) offers 22.6 mA/cm² above the band gap of 1.69 eV, of which a film 500 nm thick on a mirror, with no reflection at its front, absorbs 7.9. With only the radiative loss of a perfect absorber with that gap, a film's efficiency would be 9.9%. That is as uncertain as the absorption near the edge.", "The shift exceeds the gap that it corrects, so the strength of the absorption near the edge is uncertain. Where that absorption is strong, the index is uncertain too, even at long wavelengths. In a magnet one shift for all transitions is crude, and those within an ion's own shell, which colour many such crystals, are missing. Its magnetic order, with its orbitals, has less symmetry than the given structure, and so adds to any difference between polarisations. Domains, or warmth, would average that part out. If p, d or f levels of Ir form a band edge, spin–orbit coupling mixes them, which can brighten a weak or forbidden transition, though not one that parity forbids, and can shrink the spread between polarisations.", "The order of its spins splits polarisations that the given structure makes alike, so the spread of the onsets is unsure, and the birefringence may owe something to that order.", "A weaker band lies below the main absorption, and the onset at 1 per μm may be either's.", "HSE06 can hold up moments and open a false gap in a compound of a 4d or 5d metal that is really a metal, as many ruthenates and molybdates are.", "The remaining notes are on the crystal's structure and ground state.", "A distortion to a lower symmetry strains the crystal by up to 0.5% and shifts atoms by up to 0.04 Å, which is averaged out in the structure that is given.", "Without a U, the gap in r²SCAN of a compound with moments on an open d shell can be several times too narrow.", "Spin–orbit coupling takes the ground state's largest spin moment from 0.51 to 0.34 μB."]}, "run_times": {"this_property": ["HSE06 single point with band energies (30 atoms, 24 k-points, bands at 4 k-points, spin-polarised): 4.0 min on 16 vCPUs (Intel Xeon).", "r²SCAN single point with independent-particle optics (30 atoms, 108 k-points, 255 bands, k·p interpolation between the k-points, spin-polarised): 3.2 min on 16 vCPUs (Intel Xeon).", "r²SCAN single point with independent-particle optics (30 atoms, 108 k-points, 1 k-point for the optics, 75 empty bands, spin-polarised): 2.2 min on 16 vCPUs (Intel Xeon).", "Together these used 2.5 vCPU-hours."]}}